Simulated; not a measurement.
{"material": "amorphous Ti₀.₉Mg₀.₁O₁.₉ on GaN", "family": "amorphous insulators on GaN and silicon carbide", "design": {"channel": "GaN", "host": "Ti", "guest": "Mg", "share": 0.1, "nitrogen": 0}, "what": "one cell of amorphous Ti₀.₉Mg₀.₁O₁.₉", "formula": "Mg4Ti33O70", "method": "Quenched from the melt with the learned potential PET-MAD, which also gave the vibrations, and relaxed with its cell in r²SCAN (our DFT code). The gap with vibrations is from one snapshot, so its difference from the gap at rest is noisy. A gap is at Γ. It passes over one filled level for every 20 anions, and up to as many empty ones that are spread over fewer than ten atoms. The number of empty levels that are passed over is 2 in r²SCAN, 0 in HSE06, and in dielectric-dependent PBE0 0 at rest and 1 in the snapshot. So those four gaps may not all end on the same level. With no empty level passed over in each, and the same filled ones, the gaps would be 3.25, 4.45, 4.90 and 4.41 eV. Our DFT code is version 0.2.0, and VASP is version 6.6.1, in our patched build r10. PET-MAD gives forces in two ways, as the gradient of its energy and by a quicker direct prediction, which needn't agree with it. This cell was quenched with the gradient, and the glasses in the method's own check against measurements with the direct forces. The optical permittivity is from r²SCAN in VASP.", "check_against_measurements": {"summary": "Barriers for holes were compared with 18 photoemission values from three groups, mostly of simple oxides on GaN. A change of insulator within one group's values was 0.63 eV off, against 1.03 eV for predicting no change, but among the metal oxides alone it was hardly better than predicting no change. Barriers for electrons failed the same check (1.6 eV off, no better than no change), and oxynitrides, the interface's own dipole and the other properties are unchecked.", "properties": {"barrier for holes": {"bar": "missed, with an error in a change of 0.63 eV, where 0.5 was allowed and predicting no change gives 1.03", "least_change_taken_as_resolved": "0.65 eV"}}, "failed": {"barrier for electrons": "an error in a change of 1.63 eV, against a bar of 0.50 and 1.60 for predicting no change"}}, "known_limit": "Against 12 measured cases on GaN and SiC, ten of this method's conduction edges were within about 0.8 eV, as often high as low. MgO's was about 3 eV too low, and that of an oxide of Al and Ti 1.5 eV too high. So a change in the barrier for electrons between insulators was no better than predicting none.", "caveats": ["By our own rule, a cell is partly crystallised if its cations' strongest Bragg peak is over half a perfect crystal's. Glassy ones have 0.15 to 0.4 of it, and some lie between.", "The hybrid's gaps of these glasses can miss those of real films by about 2 eV either way. Silica's is 9.9 eV against a measured 8.9 (Afanas'ev and Stesmans, 2000), and MgO's barriers on GaN are 2.3 eV for holes and 0.1 for electrons, against a measured 1.2 and 2.8 (Supardan and colleagues, 2019)."], "quench_ps": 14.1, "partly_crystallised": false, "density_g_cm3": 3.319, "optical_permittivity_zz": 4.611, "gap_ev": {"r2scan": 3.413, "hse06": 4.45, "dielectric_dependent_pbe0": 4.896, "dielectric_dependent_pbe0_with_vibrations": 4.571}, "cations": {"Mg": {"anions_around": 5.0, "median_bond_angstrom": 2.054}, "Ti": {"anions_around": 5.333, "median_bond_angstrom": 1.909}}, "largest_force_left_ev_angstrom": 0.06, "structure_from_learned_potential": {"lattice_angstrom": [[11.223, 0.0, 0.0], [0.0, 11.223, 0.0], [0.0, 0.0, 11.223]], "sites_fractional": [["Ti", 0.9055, 0.2077, 0.9715], ["O", 0.5567, 0.9517, 0.8022], ["O", 0.4376, 0.914, 0.2524], ["Ti", 0.9217, 0.9405, 0.3943], ["O", 0.544, 0.3166, 0.1332], ["O", 0.8398, 0.2863, 0.8383], ["O", 0.0138, 0.2262, 0.4174], ["Ti", 0.2215, 0.2888, 0.7062], ["O", 0.2404, 0.3965, 0.8255], ["O", 0.0811, 0.7009, 0.4624], ["O", 0.6036, 0.745, 0.8822], ["O", 0.2037, 0.4696, 0.392], ["O", 0.1383, 0.0514, 0.017], ["O", 0.9735, 0.4679, 0.5047], ["Ti", 0.1898, 0.1879, 0.0896], ["Mg", 0.0166, 0.5243, 0.6945], ["Ti", 0.5967, 0.3544, 0.3173], ["O", 0.0096, 0.4656, 0.8677], ["Ti", 0.6475, 0.4393, 0.0764], ["Ti", 0.7424, 0.46, 0.5815], ["O", 0.9597, 0.1413, 0.6423], ["Ti", 0.948, 0.0103, 0.7269], ["Ti", 0.3355, 0.6042, 0.6721], ["O", 0.9557, 0.6876, 0.6573], ["O", 0.7956, 0.3743, 0.0291], ["O", 0.3906, 0.2313, 0.6841], ["O", 0.3871, 0.6082, 0.5155], ["Ti", 0.1409, 0.4159, 0.9551], ["O", 0.4403, 0.1437, 0.909], ["O", 0.6037, 0.4404, 0.6663], ["O", 0.5009, 0.8916, 0.0431], ["O", 0.6697, 0.9825, 0.2168], ["Ti", 0.4857, 0.3707, 0.7412], ["Ti", 0.435, 0.2662, 0.0182], ["O", 0.9235, 0.9783, 0.2353], ["Ti", 0.4301, 0.8464, 0.8836], ["O", 0.0779, 0.3529, 0.663], ["O", 0.4325, 0.5322, 0.7865], ["O", 0.6902, 0.2257, 0.2964], ["Ti", 0.148, 0.1319, 0.3947], ["Mg", 0.7485, 0.6423, 0.3093], ["O", 0.8865, 0.6054, 0.9989], ["Mg", 0.7702, 0.1912, 0.7059], ["Ti", 0.1966, 0.0025, 0.8516], ["Ti", 0.7811, 0.0939, 0.2496], ["Ti", 0.0594, 0.5519, 0.3984], ["O", 0.8275, 0.4992, 0.7238], ["Ti", 0.3526, 0.4457, 0.4472], ["O", 0.3168, 0.0627, 0.3986], ["O", 0.0928, 0.984, 0.4007], ["Ti", 0.5131, 0.6002, 0.9183], ["Ti", 0.8415, 0.4523, 0.8844], ["Ti", 0.4886, 0.1014, 0.7601], ["O", 0.4622, 0.0408, 0.5882], ["Ti", 0.2947, 0.8861, 0.3571], ["O", 0.9691, 0.5796, 0.2638], ["O", 0.5176, 0.5539, 0.0672], ["O", 0.44, 0.293, 0.4196], ["O", 0.2957, 0.9101, 0.9667], ["O", 0.8085, 0.306, 0.5771], ["O", 0.7797, 0.0095, 0.7252], ["O", 0.0932, 0.9139, 0.7598], ["O", 0.2346, 0.8675, 0.5449], ["O", 0.3849, 0.7028, 0.931], ["O", 0.2805, 0.3238, 0.0381], ["O", 0.0556, 0.2798, 0.0167], ["O", 0.6004, 0.2116, 0.7395], ["O", 0.8178, 0.8246, 0.8794], ["O", 0.6894, 0.5436, 0.9259], ["Ti", 0.3839, 0.8856, 0.6053], ["O", 0.9529, 0.8893, 0.5747], ["O", 0.652, 0.4122, 0.4473], ["Ti", 0.7004, 0.8723, 0.7768], ["O", 0.4382, 0.8313, 0.4612], ["O", 0.6857, 0.4819, 0.2268], ["O", 0.1518, 0.1829, 0.2403], ["O", 0.0401, 0.774, 0.1004], ["O", 0.8354, 0.146, 0.0994], ["O", 0.8371, 0.794, 0.3944], ["O", 0.947, 0.0786, 0.8783], ["O", 0.5851, 0.7262, 0.3001], ["O", 0.7693, 0.6022, 0.4928], ["O", 0.7069, 0.7915, 0.6389], ["O", 0.4106, 0.7574, 0.7047], ["O", 0.1427, 0.5393, 0.0556], ["Ti", 0.8337, 0.7416, 0.5543], ["Ti", 0.0882, 0.7793, 0.6069], ["O", 0.5113, 0.3671, 0.9079], ["O", 0.3554, 0.1286, 0.1162], ["O", 0.1878, 0.154, 0.7947], ["O", 0.4517, 0.509, 0.3323], ["Ti", 0.7558, 0.7058, 0.9716], ["O", 0.7165, 0.754, 0.1182], ["Ti", 0.3566, 0.9658, 0.1159], ["Ti", 0.0124, 0.6263, 0.1067], ["Ti", 0.3815, 0.1655, 0.5081], ["Mg", 0.061, 0.9383, 0.1361], ["O", 0.1785, 0.6425, 0.6836], ["O", 0.2241, 0.2113, 0.5338], ["O", 0.3367, 0.4276, 0.6192], ["O", 0.3047, 0.727, 0.311], ["Ti", 0.9695, 0.2913, 0.553], ["O", 0.8169, 0.0544, 0.4133], ["O", 0.2243, 0.9266, 0.2105], ["Ti", 0.589, 0.8526, 0.1834], ["Ti", 0.444, 0.6761, 0.3694], ["O", 0.3369, 0.9649, 0.7651]]}, "structure_after_r2scan": {"lattice_angstrom": [[11.11, -0.031, 0.023], [-0.031, 11.104, -0.145], [0.023, -0.145, 11.345]], "sites_fractional": [["Ti", 0.8952, 0.229, 0.9927], ["O", 0.5582, 0.9529, 0.8059], ["O", 0.4344, 0.9066, 0.2463], ["Ti", 0.9234, 0.9405, 0.396], ["O", 0.5506, 0.3181, 0.1287], ["O", 0.8312, 0.2898, 0.8436], ["O", 0.0091, 0.1971, 0.426], ["Ti", 0.2224, 0.293, 0.7041], ["O", 0.2438, 0.3998, 0.8248], ["O", 0.073, 0.6854, 0.4678], ["O", 0.6046, 0.7409, 0.8795], ["O", 0.1927, 0.4597, 0.3904], ["O", 0.1423, 0.058, 0.0181], ["O", 0.9532, 0.4519, 0.4941], ["Ti", 0.1924, 0.1937, 0.0953], ["Mg", 0.022, 0.5302, 0.7012], ["Ti", 0.592, 0.3583, 0.318], ["O", 0.0137, 0.4624, 0.8662], ["Ti", 0.6511, 0.4449, 0.081], ["Ti", 0.7551, 0.457, 0.5719], ["O", 0.9587, 0.1466, 0.6586], ["Ti", 0.9491, 0.0201, 0.7531], ["Ti", 0.3371, 0.6014, 0.6679], ["O", 0.9528, 0.6925, 0.6634], ["O", 0.8062, 0.3796, 0.035], ["O", 0.3918, 0.2312, 0.681], ["O", 0.3813, 0.6064, 0.5087], ["Ti", 0.1428, 0.4187, 0.9569], ["O", 0.43, 0.1482, 0.9046], ["O", 0.6143, 0.4319, 0.6614], ["O", 0.5044, 0.8901, 0.0401], ["O", 0.6679, 0.9812, 0.2186], ["Ti", 0.4926, 0.3699, 0.7357], ["Ti", 0.4363, 0.2715, 0.0142], ["O", 0.9261, 0.9888, 0.2414], ["Ti", 0.433, 0.8412, 0.8815], ["O", 0.082, 0.3613, 0.6525], ["O", 0.4438, 0.5343, 0.7742], ["O", 0.6837, 0.2265, 0.3032], ["Ti", 0.1531, 0.1241, 0.3928], ["Mg", 0.7533, 0.6443, 0.311], ["O", 0.8895, 0.6075, 0.9939], ["Mg", 0.77, 0.1913, 0.7094], ["Ti", 0.2031, 0.0082, 0.8519], ["Ti", 0.7784, 0.093, 0.2609], ["Ti", 0.0457, 0.5399, 0.3957], ["O", 0.8346, 0.4972, 0.72], ["Ti", 0.3455, 0.4441, 0.4432], ["O", 0.3235, 0.0576, 0.3957], ["O", 0.1091, 0.9665, 0.3888], ["Ti", 0.5153, 0.5921, 0.9174], ["Ti", 0.8422, 0.454, 0.8774], ["Ti", 0.4863, 0.0994, 0.7591], ["O", 0.466, 0.0382, 0.5882], ["Ti", 0.2834, 0.8846, 0.3497], ["O", 0.9593, 0.5776, 0.2624], ["O", 0.5221, 0.5577, 0.0694], ["O", 0.4399, 0.2921, 0.4193], ["O", 0.2991, 0.9107, 0.963], ["O", 0.8048, 0.2953, 0.5749], ["O", 0.7813, 0.0097, 0.7318], ["O", 0.0908, 0.9189, 0.7699], ["O", 0.2303, 0.8645, 0.5505], ["O", 0.3847, 0.6962, 0.925], ["O", 0.2821, 0.3298, 0.0389], ["O", 0.0558, 0.2881, 0.028], ["O", 0.6001, 0.2107, 0.7451], ["O", 0.8203, 0.8286, 0.8807], ["O", 0.6918, 0.541, 0.9245], ["Ti", 0.3847, 0.8827, 0.6011], ["O", 0.9614, 0.8877, 0.5657], ["O", 0.6514, 0.4197, 0.4461], ["Ti", 0.7016, 0.8714, 0.7781], ["O", 0.4317, 0.8298, 0.4537], ["O", 0.6873, 0.4853, 0.2303], ["O", 0.1552, 0.1877, 0.2461], ["O", 0.0315, 0.7786, 0.1093], ["O", 0.8342, 0.154, 0.1128], ["O", 0.8397, 0.7961, 0.3904], ["O", 0.9409, 0.0915, 0.894], ["O", 0.5826, 0.7217, 0.296], ["O", 0.7771, 0.605, 0.4899], ["O", 0.7078, 0.7922, 0.6382], ["O", 0.4155, 0.7572, 0.6987], ["O", 0.1419, 0.5457, 0.0563], ["Ti", 0.8385, 0.7458, 0.554], ["Ti", 0.0883, 0.7787, 0.6055], ["O", 0.5077, 0.3776, 0.9065], ["O", 0.3595, 0.1341, 0.1169], ["O", 0.1848, 0.158, 0.7911], ["O", 0.4459, 0.5033, 0.3273], ["Ti", 0.7576, 0.7082, 0.9698], ["O", 0.7179, 0.7536, 0.1157], ["Ti", 0.3594, 0.9678, 0.1116], ["Ti", 0.008, 0.6284, 0.1095], ["Ti", 0.3857, 0.1629, 0.507], ["Mg", 0.0589, 0.946, 0.1345], ["O", 0.1792, 0.6404, 0.685], ["O", 0.2261, 0.2056, 0.5313], ["O", 0.3352, 0.4261, 0.6135], ["O", 0.2937, 0.723, 0.3078], ["Ti", 0.9684, 0.2807, 0.5561], ["O", 0.8076, 0.0478, 0.419], ["O", 0.2247, 0.9267, 0.1999], ["Ti", 0.5858, 0.8493, 0.1821], ["Ti", 0.4376, 0.6755, 0.3632], ["O", 0.3385, 0.9646, 0.7619]]}, "run_times": ["r²SCAN and HSE06 on the channel's crystal in our DFT code (4 atoms): 11 s on 16 vCPUs (Intel Xeon).", "melt and quench of the insulator on the channel with PET-MAD, 10 runs (290 atoms): 891 to 1,621 s each on 16 vCPUs (AMD EPYC, Intel Xeon).", "r²SCAN relaxation of the stack in our DFT code, 10 runs (380 atoms): 381 to 941 s each on 16 vCPUs (AMD EPYC, Intel Xeon).", "melt, quench and vibrations of the glass with PET-MAD, on its energy's gradient, 6 runs (107 atoms): 3,519 to 4,189 s each on 4 vCPUs (AMD EPYC).", "r²SCAN relaxation of the glass in our DFT code, 6 runs (107 atoms): 261 to 905 s each on 16 vCPUs (AMD EPYC, Intel Xeon).", "levels of the glass in our DFT code, once with HSE06 and twice with dielectric-dependent PBE0, 6 runs (107 atoms): 332 to 819 s each on 16 vCPUs (AMD EPYC, Intel Xeon)."]}